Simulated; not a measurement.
{"formula": "AgPbSeF", "space_group": "P4/nmm", "property": "band gap", "method": {"name": "HSE06, without phonons or spin–orbit coupling, but for the values that name the coupling", "program": "dft", "known_error": "In our tests on ten halides of Tl or Pb, HSE06 without spin–orbit coupling missed the measured gap by 0.3 eV on average, either way."}, "notes": ["HSE06's band edges were sought on its k-mesh, at points where the ground state's bands lie at or near their edges, and where its own levels pointed to a narrower gap. So a place that symmetry doesn't fix is usually taken from those bands, and is only rough.", "The change that spin–orbit coupling makes to the gap is from HSE06 made self-consistent with it.", "In our tests on five halides of Tl or Pb, HSE06's gap with the coupling was 0.4 to 1.0 eV narrower than the measured one.", "Coordinates of k are in the reciprocal axes of the conventional cell."], "values": {"band_gap_eV": 1.97, "gap_type": "indirect", "valence_top_at": "near k = (0.18, 0.18, 0.02)", "conduction_bottom_at": "Γ", "least_direct_gap_eV": 2.38, "least_direct_gap_at": "near k = (0.34, 0, 0.5)", "band_gap_with_spin_orbit_eV": 1.79, "least_direct_gap_with_spin_orbit_eV": 2.16}, "structure": {"origin_choice": 2, "cell": {"a": 4.127, "c": 9.53}, "sites": [["Ag", "2a", 0.75, 0.25, 0], ["Pb", "2c", 0.25, 0.25, 0.3436], ["Se", "2c", 0.25, 0.25, 0.8038], ["F", "2b", 0.75, 0.25, 0.5]], "relaxed_in": "r²SCAN", "starting_structure": "a calculated one, made by putting other elements into a structure from the Materials Project or the Crystallography Open Database and relaxing it with the learned potential PET-OMat"}, "ground_state": {"method": "r²SCAN", "program": "dft", "energy_above_hull_meV_per_atom": 4, "band_gap_eV": 1.53, "band_gap_with_spin_orbit_eV": 1.36, "magnetic_order": "none"}, "run_times": {"this_property": ["HSE06 single point with band energies, 2 runs (8 atoms): 7 s (32 k-points, bands at 2 k-points) and 12 s (64 k-points, bands at 5 k-points) on 16 vCPUs (AMD EPYC).", "HSE06+SOC single point with band energies (8 atoms, 32 k-points, bands at 2 k-points): 41 s on 16 vCPUs (AMD EPYC).", "Together these used 16 vCPU-minutes."]}}